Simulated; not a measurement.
{"formula": "TiV14Cr", "space_group": "Cmmm", "property": "relaxed structure and formation energy", "method": {"name": "r²SCAN", "program": "dft", "known_error": "On magnetic metals in our tests, it missed measured formation enthalpies by 0.08 eV per atom and volumes by 2% on average. Its competing phases and elements may have used any of our builds. Put on one zero, their energies agreed within 0.13 meV per atom in nine of ten, but about one magnetic run in fifty ended in another state."}, "notes": ["A learned potential took the relaxation's first steps, and DFT finished it. No distortion of lower symmetry was looked for, except any that an order of spins or orbitals brings, so the crystal may be unstable against one.", "The hull is built from a list of measured and predicted phases of these elements, in the same method. Most of those were relaxed by a learned potential and then loosely by DFT, which in a few left the potential's cell as it was.", "In our tests the cohesive energies of 22 transition metals missed by 0.4 eV per atom on average, and a compound carries its elements' errors in proportion.", "The states at the Fermi level are averaged over about 0.1 eV.", "A label such as V1 counts that element's sites, in the structure's order.", "The formation energy is relative to ω-Ti (lower in r²SCAN than its usual form), bcc V and antiferromagnetic bcc Cr.", "Our list of phases has no other structure of this formula, so none was compared.", "r²SCAN puts the magnetic metals Cr, Fe and Co too low in energy beside many of their compounds, so one that has been made can seem unstable, most of all where that element is among its competing phases. In our tests, the formation energies of CoSb, Co₂P, Zr₂Co, HfCo₂, FeGe, FeSi and Cr₃Si lay about 0.1 to 0.2 eV per atom above measured ones, but those of Pt's alloys with Cr or Fe (CrPt₃, FePt, FePt₃ and Fe₃Pt) lay about as far below.", "r²SCAN can give a metal moments that are too large, or that the real one lacks, and can choose the wrong order."], "structure": {"cell": {"a": 6.015, "b": 8.464, "c": 8.496}, "sites": [["Ti", "2a", 0, 0, 0], ["V", "2c", 0.5, 0, 0.5], ["V", "2d", 0, 0, 0.5], ["V", "4e", 0.25, 0.25, 0], ["V", "4f", 0.25, 0.25, 0.5], ["V", "8n", 0, 0.2475, 0.2535], ["V", "8o", 0.2581, 0, 0.2576], ["Cr", "2b", 0.5, 0, 0]], "relaxed_in": "r²SCAN", "before_relaxation": {"source": "a calculated one from the Alexandria database", "space_group": "Cmmm", "cell": {"a": 6.035, "b": 8.461, "c": 8.499}, "sites": [["Ti", "2a", 0, 0, 0], ["V", "2c", 0.5, 0, 0.5], ["V", "2d", 0, 0, 0.5], ["V", "4e", 0.25, 0.25, 0], ["V", "4f", 0.25, 0.25, 0.5], ["V", "8n", 0, 0.2461, 0.2511], ["V", "8o", 0.261, 0, 0.2506], ["Cr", "2b", 0.5, 0, 0]]}}, "values": {"formation_energy_eV_per_atom": 0.026, "energy_above_hull_meV_per_atom": 29, "cohesive_energy_eV_per_atom": 4.57, "band_gap_eV": 0.0, "states_at_fermi_level_per_eV_per_atom": 1.38, "unenhanced_sommerfeld_coefficient_mJ_per_K2_per_mol_of_atoms": 3.25, "density_g_per_cm3": 6.24, "volume_Å3_per_atom": 13.52, "magnetic_order": "ferrimagnetic", "kind_of_order_is_decided_in_this_method": true, "net_moment_μB_per_formula_unit": 2.41, "dimensions_of_bonding": 3, "is_polar": false, "nearest_neighbours_Å": {"V–V": 2.52, "Ti–V": 2.6, "V–Cr": 2.6}, "neighbours": {"Ti": "12 V (4 at 2.60, 4 at 2.68 and 4 at 3.00 Å) and 2 Cr at 3.01 Å", "V1, V2 and V4": "14 V (8 at 2.52 to 2.60 and 6 at 2.95 to 3.01 Å)", "V3": "2 Cr at 2.60 Å, 2 Ti at 2.60 Å and 10 V (4 at 2.63, 2 at 3.01 and 4 at 3.04 Å)", "V5": "12 V (8 at 2.58 to 2.63 and 4 at 2.96 to 3.01 Å), 1 Ti at 3.00 Å and 1 Cr at 3.03 Å", "V6": "12 V at 2.52 to 3.10 Å, 1 Cr at 2.63 Å and 1 Ti at 2.68 Å", "Cr": "12 V (4 at 2.60, 4 at 2.63 and 4 at 3.03 Å) and 2 Ti at 3.01 Å"}, "lowest_mixture_of_other_formulas": [{"formula": "V", "share_of_atoms": 0.75}, {"formula": "TiV2", "space_group": "I4/mmm", "share_of_atoms": 0.188, "formation_energy_eV_per_atom": -0.016, "structure_is_from": "Alexandria"}, {"formula": "Cr", "share_of_atoms": 0.062}], "energy_above_that_mixture_meV_per_atom": 29}, "notes_on_the_results": {"notes": ["The relaxed crystal is itself among the listed phases, one from Alexandria."]}, "run_times": {"relaxation_and_ground_state": ["The learned potential PET-OMat, first guess at the structure, which DFT may not use (16 atoms): 10 s on 4 vCPUs (AMD EPYC).", "r²SCAN single point (16 atoms, 48 k-points, spin-polarised): 7.2 min on 4 vCPUs (AMD EPYC).", "r²SCAN single point (16 atoms, 144 k-points, spin-polarised, light settings): 3.3 min on 16 vCPUs (AMD EPYC).", "r²SCAN relaxation (16 atoms, 245 k-points, spin-polarised, 8 steps): 62 s on 16 vCPUs (AMD EPYC).", "r²SCAN single point (16 atoms, 144 k-points, light settings): 16 s on 4 vCPUs (AMD EPYC).", "r²SCAN single point, 22 runs (16 atoms, spin-polarised): from 10 s (144 k-points, light settings) to 69 s (968 k-points) on 16 vCPUs (AMD EPYC), summing to 6.6 min.", "r²SCAN single point with band energies (16 atoms, 968 k-points, bands at 184 k-points, spin-polarised): 78 s on 16 vCPUs (AMD EPYC).", "Together these used 3.8 vCPU-hours."]}}